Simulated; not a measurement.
{"material": "amorphous Sb₂₉Ge₁₈S₃₁Te₂₂", "family": "selector and phase-change alloys", "design": {"base": "Sb", "second": "Te", "second_percent": 22, "third": "S", "third_percent": 31, "fourth": "Ge", "fourth_percent": 18}, "nominal_atomic_percent": {"Ge": 18.0, "S": 31.0, "Sb": 29.0, "Te": 22.0}, "method": "One cell of this glass, which learned potentials quenched from the melt and DFT then relaxed. One cell's values scatter about the glass's. The melts were cooled under a load, which was chosen to bring six trial glasses near their measured densities. So fast a quench leaves more disorder than a real glass has, and the composition may really crystallise or unmix. VASP then calculated the cells in r²SCAN+rVV10 at one k-point, without spin. A cell counts as relaxed if no force is over 0.15 eV/Å. A learned potential proposes how the ions follow a strain or a field, and directions in which it slides are pinned. That can leave one cell's modulus a fifth too high. The moduli are Voigt's averages, an upper bound. Neighbours are counted within 0.4 Å of the sum of their covalent radii but not across four-membered rings, and their means are over the atoms. The mean bond length averages each kind of bond's median. The formation energy is from the elements' crystals and molecules, whose runs had their own cutoff and k-meshes, with no correction. The electrons' responses are plain r²SCAN's. The spectrum is of independent electrons on a finer mesh, with the empty bands raised by HSE06's shift. Tauc's line is fitted where α is 100,000 to 400,000 per cm. The index is at 1550 nm, from that spectrum alone. The index leaves out the defects' absorption, below the Tauc gap or under 0.25 eV in r²SCAN. A nearly gapless cell's index can be a fifth from the others'.", "check_against_measurements": {"summary": "Against measurements on chalcogenide films and glasses, this method's mean error, and its root-mean-square error in a change, were: density 3% low and 4% (32 cases, and 1 with no value); Young's modulus 14% low and 20% (32 cases); index 7% high and 11% (18 cases); dielectric constant κ 4% high and 24% (8 cases, and 2 with no value); Tauc gap 22% low and 29% (27 cases). Over amorphous materials of all sorts, they were 1% high and 2% for 50 bond lengths, and 1% high and 13% for 53 coordination numbers. Between like materials the Tauc gap did no better than predicting no change. There were too few cases to judge dielectric constant κ. No formation energy or thermal conductivity was compared.", "properties": {"density": {"bar": "met", "least_change_taken_as_resolved": "10%"}, "Young's modulus": {"bar": "missed, with an error in a change of 20%, against a bar of 13% and 44% for predicting no change", "least_change_taken_as_resolved": "22%"}, "refractive index": {"bar": "missed, with an error in a change of 11%, against a bar of 3.5% and 22% for predicting no change", "least_change_taken_as_resolved": "13%"}, "mean bond length": {"bar": "missed, with an error in a change of 2.7% among films, against a bar of 2% and 22% for predicting no change", "least_change_taken_as_resolved": "4%"}, "mean coordination number": {"bar": "missed, with an error in a change of 13% (15% among films), against a bar of 10% and 69% for predicting no change", "least_change_taken_as_resolved": "17%"}}, "failed": {"Tauc gap, between like materials": "an error in a change of 29%, against a bar of 9% and 24% for predicting no change"}}, "atoms_in_the_cell": {"Ge": 18, "S": 30, "Sb": 28, "Te": 22}, "density_g_per_cm3": 4.826, "youngs_modulus_gpa": 26.057, "mean_coordination": 2.714, "mean_bond_length_angstrom": 2.62, "formation_energy_ev_per_atom": -0.097, "bulk_modulus_gpa": 17.918, "shear_modulus_gpa": 10.359, "failures": [], "structure_from_the_learned_potential": {"cubic_cell_side_angstrom": 14.185, "positions_angstrom": {"Ge": [[2.806, 6.407, 8.37], [9.073, 7.56, 1.139], [8.917, 14.147, 2.347], [13.979, 12.935, 5.441], [6.459, 8.72, 11.041], [12.199, 6.066, 2.898], [7.701, 0.145, 8.939], [1.05, 8.344, 7.59], [13.655, 10.313, 14.11], [11.057, 3.02, 9.8], [10.283, 9.833, 13.6], [6.707, 4.664, 10.356], [6.952, 13.302, 6.034], [2.536, 4.364, 4.131], [2.288, 0.613, 3.918], [7.411, 7.188, 4.102], [2.046, 1.159, 12.095], [4.481, 7.56, 13.65]], "S": [[0.407, 11.334, 4.013], [4.386, 4.937, 9.976], [0.966, 1.231, 2.253], [9.751, 12.446, 3.712], [13.93, 4.937, 1.963], [12.225, 9.622, 12.519], [12.443, 13.91, 4.216], [1.28, 11.087, 13.182], [12.746, 12.039, 1.0], [8.86, 13.202, 7.164], [9.49, 11.806, 13.099], [5.288, 9.583, 13.039], [12.365, 5.1, 4.928], [0.119, 8.761, 1.402], [3.587, 13.114, 3.3], [1.44, 0.16, 5.961], [7.022, 7.998, 1.996], [13.05, 12.239, 7.352], [4.557, 8.828, 9.513], [3.665, 2.284, 4.426], [10.466, 9.368, 1.623], [8.899, 8.151, 13.134], [0.112, 0.398, 13.168], [2.778, 7.273, 12.188], [10.782, 2.301, 3.369], [3.44, 0.165, 13.779], [2.109, 10.335, 7.109], [13.297, 3.059, 10.549], [5.581, 13.986, 7.686], [5.622, 7.619, 5.338]], "Sb": [[4.171, 5.596, 6.094], [13.133, 2.088, 4.122], [8.133, 10.781, 3.112], [8.672, 1.426, 12.775], [5.394, 2.887, 6.752], [10.134, 5.04, 6.025], [5.104, 13.347, 12.196], [0.148, 6.262, 10.382], [3.409, 7.419, 1.895], [12.613, 8.402, 6.872], [8.352, 9.852, 7.492], [8.224, 4.698, 3.865], [4.993, 3.477, 13.847], [9.927, 2.161, 5.828], [12.205, 5.948, 8.401], [10.233, 7.265, 10.031], [10.021, 5.091, 1.66], [2.971, 9.617, 11.361], [3.572, 2.806, 9.05], [5.227, 0.514, 2.208], [13.263, 0.088, 8.751], [12.816, 8.641, 3.474], [1.088, 13.159, 0.742], [2.419, 10.067, 4.71], [13.125, 3.489, 12.976], [11.734, 12.989, 12.76], [5.002, 11.299, 8.565], [1.054, 6.354, 0.342]], "Te": [[6.391, 5.834, 13.03], [10.716, 0.15, 10.08], [6.07, 11.051, 5.164], [0.363, 9.112, 10.104], [9.734, 3.936, 12.045], [10.977, 0.855, 0.292], [12.579, 6.27, 12.653], [5.834, 1.921, 11.279], [7.879, 7.091, 8.399], [1.563, 4.163, 7.414], [4.621, 4.967, 2.363], [7.133, 1.071, 4.335], [7.899, 2.942, 8.188], [3.143, 12.78, 10.208], [7.305, 11.28, 10.249], [1.064, 7.524, 4.585], [10.958, 9.842, 8.835], [12.538, 2.307, 7.1], [6.796, 12.71, 1.018], [9.437, 8.739, 4.953], [7.466, 2.597, 0.875], [1.828, 3.834, 12.94]]}}, "structure_relaxed_by_dft": {"cubic_cell_side_angstrom": 14.293, "positions_angstrom": {"Ge": [[2.831, 6.136, 8.809], [9.075, 7.724, 1.138], [8.963, 14.264, 2.355], [14.083, 13.09, 5.355], [6.441, 8.762, 10.984], [12.323, 6.241, 2.951], [7.815, 0.126, 8.969], [0.826, 8.235, 7.678], [13.739, 10.414, 14.228], [11.285, 2.866, 9.903], [10.363, 9.895, 13.635], [7.922, 4.702, 10.489], [7.004, 13.47, 6.04], [2.492, 4.342, 4.642], [2.4, 0.69, 3.989], [7.445, 7.322, 4.1], [1.971, 1.239, 12.216], [4.599, 7.62, 13.725]], "S": [[0.482, 11.488, 3.971], [4.148, 4.761, 10.167], [1.089, 1.471, 2.346], [9.851, 12.62, 3.748], [14.05, 5.041, 2.093], [12.358, 9.599, 12.659], [12.668, 14.214, 4.08], [1.224, 11.295, 13.263], [12.799, 12.141, 0.962], [8.955, 13.465, 7.103], [9.569, 11.826, 12.952], [5.334, 9.644, 13.081], [12.448, 5.491, 5.083], [0.249, 8.951, 1.439], [3.637, 13.288, 3.27], [1.466, 0.134, 5.973], [7.032, 8.173, 2.01], [12.956, 12.356, 7.137], [4.494, 8.934, 9.525], [3.75, 2.296, 4.693], [10.501, 9.521, 1.568], [8.952, 8.218, 13.213], [0.025, 0.429, 13.228], [2.815, 7.319, 12.33], [11.304, 2.627, 3.222], [3.358, 0.119, 13.833], [1.871, 10.349, 7.316], [13.488, 2.92, 10.801], [5.664, 14.07, 7.757], [5.596, 7.644, 5.296]], "Sb": [[4.31, 5.654, 6.362], [13.581, 2.22, 4.11], [8.277, 10.878, 3.204], [8.455, 1.103, 13.028], [5.675, 3.068, 6.851], [10.179, 5.116, 6.024], [4.985, 13.438, 12.158], [14.227, 6.19, 10.54], [3.491, 7.299, 1.858], [12.359, 8.487, 7.177], [8.637, 10.1, 7.636], [8.293, 4.819, 3.822], [5.071, 3.692, 13.996], [10.295, 2.246, 5.617], [12.032, 5.952, 8.584], [9.795, 6.824, 10.21], [10.128, 5.307, 1.686], [2.95, 9.619, 11.429], [3.767, 2.637, 9.065], [5.269, 0.593, 2.163], [13.359, 14.245, 8.661], [13.012, 8.807, 3.44], [1.019, 13.259, 0.649], [2.384, 10.181, 4.951], [13.203, 3.417, 13.204], [11.81, 13.018, 12.718], [4.879, 11.411, 8.53], [1.031, 6.393, 0.392]], "Te": [[6.504, 5.924, 13.038], [10.861, 0.015, 10.068], [6.154, 11.21, 5.189], [0.288, 9.025, 10.26], [9.705, 3.507, 12.161], [10.914, 0.663, 0.279], [12.496, 6.158, 12.807], [5.815, 1.705, 11.256], [7.843, 7.4, 8.274], [1.643, 4.047, 7.402], [4.729, 4.884, 2.363], [7.127, 1.133, 4.325], [8.231, 3.024, 8.196], [3.031, 12.88, 10.162], [7.242, 11.395, 10.169], [1.069, 7.661, 4.583], [11.041, 10.088, 9.121], [12.714, 2.348, 7.224], [6.89, 12.882, 1.008], [9.554, 8.787, 4.955], [7.504, 2.681, 0.913], [1.761, 3.895, 13.244]]}}, "run_times": ["melt and quench on a learned NEP in LAMMPS, and an anneal on PET-MAD-S 1.6, 6 runs (96 to 102 atoms): 700 to 1,169 s each on 4 vCPUs (AMD EPYC, Intel Xeon).", "r²SCAN+rVV10 relaxation in VASP, 6 runs (96 to 102 atoms): 509 to 1,140 s each on 16 vCPUs (AMD EPYC, Intel Xeon).", "r²SCAN response to a field in VASP, with no result, 2 runs: 82 to 11,116 s each on 16 vCPUs (AMD EPYC, Intel Xeon).", "r²SCAN+rVV10 elastic constants in VASP, 6 runs (96 to 102 atoms): 814 to 1,877 s each on 16 vCPUs (AMD EPYC).", "HSE06 levels in VASP, 4 runs (96 to 102 atoms): 146 to 293 s each on 16 vCPUs (AMD EPYC, Intel Xeon).", "r²SCAN optical spectrum in VASP, 4 runs (96 to 102 atoms): 396 to 796 s each on 16 vCPUs (AMD EPYC, Intel Xeon).", "r²SCAN response to a field in VASP, 2 runs (98 to 102 atoms): 2,841 to 3,384 s each on 16 vCPUs (AMD EPYC).", "r²SCAN+rVV10 force constants in VASP, 2 runs (98 to 102 atoms): 651 to 781 s each on 16 vCPUs (AMD EPYC)."]}